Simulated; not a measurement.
{"formula": "CsAuCl4", "space_group": "C2/c", "property": "Seebeck coefficient against doping and temperature", "of": {"carriers": "holes"}, "method": {"name": "Boltzmann equation at a constant relaxation time, on HSE06's bands with spin–orbit coupling, as our own script fitted them to its levels and r²SCAN's", "program": "The DFT code and BoltzTraP2 26.3.1", "known_error": "In our only tests with gaps over 1 eV in r²SCAN, on three oxides and TiCoSb, whose gaps reach 2.2 eV, it fell short of all 14 measured coefficients, typically by a third. Our checks add no k-points between the lines that a note describes, so a value can occasionally be off by several times what they show, above all where many bands cross near an edge, as in a supercell."}, "notes": ["Each mass is that of one parabolic band with as many holes and the same conductivity or Seebeck coefficient.", "The values without an axis are for grains of all orientations side by side. In so low a symmetry the axes are the conductivity's principal ones, which are found anew at each doping and temperature.", "While one sign of carrier conducts, the coefficient depends on how the relaxation time changes with energy, and not on its length. The second set of values has scattering in proportion to the density of states, which in doped crystals missed measurements by more, nearly always falling short, and sometimes had the wrong sign.", "Doping only moves the Fermi level in the static crystal's bands, which is crude at 10²¹ per cm³. Phonon drag and polarons are left out, and whether the crystal can be so doped or so heated isn't calculated.", "The remaining notes are on the crystal's structure and ground state.", "In our tests on compounds of Rh, Ir, Pd, Pt or Au with oxygen or a halogen, the gap in r²SCAN+rVV10 was typically 30 to 50% narrower than HSE06's, which may itself be too wide."], "caution": "Some of these results are doubtful; see the notes after them.", "structure": {"cell": {"a": 13.476, "b": 6.176, "c": 9.123, "beta": 107.97}, "sites": [["Cs", "4e", 0, 0.158, 0.25], ["Au", "4c", 0.25, 0.25, 0], ["Cl", "8f", 0.0782, 0.3471, 0.9414], ["Cl", "8f", 0.2172, 0.0507, 0.6283]], "relaxed_in": "r²SCAN+rVV10", "starting_structure": "a calculated one from the Materials Project"}, "values": {"net_doping_per_cm3": [1e+18, 1e+19, 1e+20, 1e+21], "seebeck_coefficient_microvolt_per_K": {"300 K": [718, 520, 323, 137], "600 K": [784, 586, 388, 191], "900 K": [816, 618, 420, 222]}, "seebeck_coefficient_with_scattering_by_density_of_states_microvolt_per_K": {"300 K": [648, 450, 257, 98], "600 K": [749, 550, 353, 166], "900 K": [794, 596, 398, 203]}, "seebeck_coefficient_by_axis_microvolt_per_K": {"best conducting": {"300 K": [705, 507, 311, 127], "600 K": [771, 572, 374, 177], "900 K": [804, 606, 407, 209]}, "second": {"300 K": [751, 553, 355, 165], "600 K": [814, 616, 417, 220], "900 K": [840, 642, 443, 244]}, "third": {"300 K": [711, 512, 314, 120], "600 K": [763, 564, 366, 166], "900 K": [794, 596, 397, 198]}}, "conductivity_over_relaxation_time_1e18_per_ohm_m_s": {"300 K": [0.0084, 0.084, 0.82, 7.0], "600 K": [0.0057, 0.057, 0.57, 5.2], "900 K": [0.0044, 0.044, 0.43, 4.0]}, "conductivity_over_relaxation_time_by_axis_1e18_per_ohm_m_s": {"best conducting": {"300 K": [0.014, 0.14, 1.4, 11], "600 K": [0.0089, 0.088, 0.87, 7.7], "900 K": [0.0063, 0.063, 0.63, 5.7]}, "second": {"300 K": [0.0065, 0.065, 0.66, 6.3], "600 K": [0.0058, 0.058, 0.58, 5.6], "900 K": [0.005, 0.05, 0.5, 4.8]}, "third": {"300 K": [0.0043, 0.043, 0.42, 3.5], "600 K": [0.0026, 0.026, 0.25, 2.2], "900 K": [0.0018, 0.018, 0.17, 1.6]}}, "fermi_level_below_the_valence_band_top_eV": {"300 K": [-0.15, -0.09, -0.03, 0.04], "600 K": [-0.37, -0.25, -0.13, 0.0], "900 K": [-0.6, -0.42, -0.24, -0.05]}, "conductivity_mass_in_electron_masses": {"300 K": [3.4, 3.4, 3.4, 4.0], "600 K": [4.9, 4.9, 5.0, 5.5], "900 K": [6.5, 6.5, 6.5, 7.0]}, "seebeck_mass_in_electron_masses": {"300 K": [5.7, 5.7, 5.7, 5.4], "600 K": [4.7, 4.7, 4.7, 4.4], "900 K": [4.1, 4.1, 4.0, 3.8]}, "highest_power_factor_over_relaxation_time_1e10_W_per_m_K2_s": {"300 K": 14, "600 K": 19, "900 K": 20}, "doping_at_that_power_factor_per_cm3": {"300 K": 6e+20, "600 K": 1e+21, "900 K": 1e+21}, "seebeck_coefficient_at_that_power_factor_microvolt_per_K": {"300 K": 176, "600 K": 191, "900 K": 222}, "gap_of_these_bands_eV": 3.02}, "ground_state": {"method": "r²SCAN+rVV10", "program": "dft", "energy_above_hull_meV_per_atom": 0, "magnetic_order": "none"}, "notes_on_the_results": {"notes": ["The bands are r²SCAN's, corrected by a fit to HSE06's own levels at 36 k-points. Near the edges the fit misses a point that is left out of it by about 4 meV, on average.", "The bands have a gap of 3.02 eV, against a gap of 1.98 eV in r²SCAN with spin–orbit coupling.", "Within 0.3 eV of their top, the valence bands have maxima at the zone-boundary point k = (1, 0, 0) (one valley), at the zone-boundary point k = (0.5, 0.5, −0.5) (one valley, 0.02 eV lower), at the zone-boundary point k = (0.5, 0.5, −0.5) (one valley, 0.08 eV lower), at a point near k = (0.14, 0.56, −0.29) (2 valleys, 0.21 eV lower) and further off at other points. Here k is in the reciprocal axes of the conventional cell. Valleys with a barrier of under 15 meV between them count as one. Where two bands cross, the interpolation can make the crossing look like a valley.", "The sums count the calculated bands' states within 1.2 eV of the band edges, with BoltzTraP2's limit on the Fermi function's argument (fd._FD_XMAX) set to 60. For the second set, our script finds the mean squared velocity at each energy in bins of 0.005 meV, on up to eight randomly shifted k-meshes.", "BoltzTraP2 interpolated the bands from 1,853 k-points that symmetry leaves distinct, and misses further points near the edges by about 1 meV. The crystal's lattice planes lie up to 8.7 Å apart, so each k-point near a band edge was put on a line of 16 across the zone, at right angles to those planes. As a check, the sums were repeated with lines of half as many, and with a Fourier series that is smoother from one line to the next, each time with other random shifts. That changes the given tables of Seebeck coefficients and conductivities by 1% or less, with a coefficient's size taken as at least 86 μV/K and at most 500.", "The highest power factor is sought among the dopings of 10¹⁷ to 10²¹ per cm³ that give the coefficient the carriers' own sign, and leave the Fermi level within 0.5 eV of the gap. At 600 and 900 K it is still rising at one of those limits.", "The remaining notes are on the crystal's structure and ground state.", "Learned potentials relaxed some other structures of this formula and put them higher, and DFT didn't calculate them, so one may still be lower."]}, "run_times": {"this_property": ["r²SCAN single point, 2 runs (12 atoms): 9 s (30 k-points) and 18 s (120 k-points) on 4 vCPUs (AMD EPYC).", "r²SCAN single point with band energies (12 atoms, 30 k-points, bands at 74 k-points): 8 s on 16 vCPUs (AMD EPYC).", "r²SCAN single point with band energies (12 atoms, 30 k-points, bands at 34 k-points): 15 s on 4 vCPUs (AMD EPYC).", "r²SCAN+SOC single point with band energies, 5 runs (12 atoms, 30 k-points): from 11 s (bands at 6 k-points) to 41 s (bands at 79 k-points) on 16 vCPUs, summing to 1.9 min.", "Gaussian-process model of a hybrid's correction to the bands, 3 runs: 2 s each on 4 vCPUs (AMD EPYC), summing to 6 s.", "HSE06+SOC single point with band energies, 2 runs (12 atoms, 15 k-points, light settings): 80 s (bands at 12 k-points) and 1.9 min (bands at 18 k-points) on 16 vCPUs (AMD EPYC).", "r²SCAN+SOC single point with band energies, 13 runs (12 atoms, 30 k-points): from 74 s (bands at 129 k-points) to 4.2 min (bands at 130 k-points) on 16 vCPUs (Intel Xeon), summing to 26 min.", "BoltzTraP2, band interpolation and Boltzmann transport, 3 runs (12 atoms, 16 bands): from 26 s (929 irreducible k-points) to 33 s (1,853 irreducible k-points) on 4 vCPUs (AMD EPYC), summing to 90 s.", "BoltzTraP2, band interpolation and search for valleys (12 atoms, 16 bands, 174 irreducible k-points): 4 s on 4 vCPUs (AMD EPYC).", "Together these used 8.6 vCPU-hours."]}}